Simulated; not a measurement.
{"formula": "CaCu2O4", "space_group": "Pbcm", "property": "orbital make-up of the electronic states", "method": {"name": "r²SCAN, with Löwdin's projections of the states", "program": "our DFT code", "known_error": "In our tests on 61 crystals, our DFT code and VASP agreed within 0.05 eV on a centre and 1 point on a share nine times in ten, but another choice of orbitals often changes a share by 10 to 60% of itself, and typically moves a centre by 0.1 eV, or by 0.3 for an early metal's d and 0.7 for a metal's p."}, "notes": ["Our DFT code projects the states on free atoms' orbitals, made orthogonal by Löwdin's method, and our own script averages over energy, so counts and shares are approximate.", "A shell's centre is the mean energy of the middle 80% of its filled states, over all its element's atoms, and its marks are the means around their 10% and 90% points. Its count includes its share of the bonds, so a formally empty shell has one too.", "What a shell has below the lowest energy that is counted, as in the 2s bands of N, O and F, is left out, so its count can be short.", "Energies are from the valence-band top, and states are counted down to −12 eV. A shell may have gaps between its marks, so its centre is a mean and needn't be a level. Weight in a distant band can pull a mark far out, and the centre too.", "The shares of the highest filled and the lowest empty state are means over any states that are degenerate with them. Those within 0.3 eV can differ, since a flatter band nearby can outweigh that state.", "The rest of the states lies in shells that aren't named, such as most elements' outer s, or in no orbital, as between the atoms. Most metals' empty p shells aren't projected on, so their neighbours' counts and shares take in part of that weight.", "The empty d shell of Ca is projected on for the shares, and not for the counts.", "The d shell of Ca is wide enough to take in part of the neighbours' states, so its weight in the filled states can be too high.", "The remaining notes are on the crystal's structure and ground state.", "In our tests on oxides and fluorides of Cu or Ag that is beyond divalent, the gap in r²SCAN was typically 45 to 65% narrower than HSE06's, which may itself be too wide."], "values": {"filled_shells": {"Cu 3d": {"electrons_per_atom": 9.0, "centre_eV": -2.77, "lower_mark_eV": -5.1, "upper_mark_eV": -0.7}, "O 2p": {"electrons_per_atom": 5.1, "centre_eV": -2.54, "lower_mark_eV": -5.3, "upper_mark_eV": -0.4}}, "shares_within_0.3_eV_of_the_valence_band_top_percent": {"O 2p": 65, "Cu 3d": 30, "Ca 3d": 2, "the rest": 2}, "shares_within_0.3_eV_of_the_conduction_band_bottom_percent": {"O 2p": 48, "Cu 3d": 43, "Ca 3d": 2, "the rest": 7}, "shares_of_the_highest_filled_state_percent": {"O 2p": 67, "Cu 3d": 31, "the rest": 2}, "shares_of_the_lowest_empty_state_percent": {"Cu 3d": 46, "O 2p": 44, "Ca 3d": 2, "the rest": 9}}, "structure": {"cell": {"a": 3.409, "b": 10.147, "c": 9.22}, "sites": [["Ca", "4d", 0.0969, 0.1551, 0.25], ["Cu", "8e", 0.368, 0.6123, 0.5688], ["O", "4c", 0.9297, 0.25, 0], ["O", "4d", 0.3972, 0.8133, 0.25], ["O", "8e", 0.3854, 0.542, 0.1121]], "relaxed_in": "r²SCAN", "starting_structure": "a calculated one from the Alexandria database"}, "ground_state": {"method": "r²SCAN", "program": "our DFT code", "energy_above_hull_meV_per_atom": 24, "magnetic_order": "none"}, "notes_on_the_results": {"notes": ["The remaining notes are on the crystal's structure and ground state.", "The crystal lies 24 meV per atom above another structure of this formula, one from the Materials Project in space group I4_1/a."]}, "run_times": {"this_property": ["Our DFT code, r²SCAN single point with density of states, 2 runs (28 atoms, 108 k-points, 576-point k-mesh for the density of states): 57 to 61 s each on 16 vCPUs (AMD EPYC).", "Of these, the runs added for the analysis of the shells (methods run: r²SCAN) used 15 vCPU-minutes.", "Of these, the runs added for the analysis of the band edges (methods run: r²SCAN) used 16 vCPU-minutes.", "A calculation may also rest on runs that weren't added for it."]}}